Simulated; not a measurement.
{"fragment": "cyclo[CH2CH2CHCHCH]", "formula": "C5H7", "face": "γ-TiAl(110)", "about": "Part of a network of reactions for the thermal atomic layer deposition of TiAl on itself. The slab was cut from the crystal at rev-vdW-DF2's lattice (a = 2.808, c = 4.064 Å), and is 8.4 Å thick, with its lowest 57% of atoms held and Al outermost. Its indices are those of the usual four-atom cell, whose a is √2 times that one. In rev-vdW-DF2 it had the lowest surface energy, by only 1 to 3%, of 8 endings of 5 low-index faces that aren't polar, each in its smallest cell, at chemical potentials midway between those of the film's equilibria with its two neighbouring solids. In rev-vdW-DF2's tests of this slab with Cl, CO and an adatom, a finer k-mesh than the energies' moved an energy of adsorption by up to 0.02 eV (1.3%), a wider cell (where the site was the same) by 0.02 eV (1.4%), and more held layers by 0.09 eV (6.0%), where the percentages are of those energies' mean size. The film is taken to be this form of the crystal, though it may grow in another, or be amorphous. The clean slab has no moment in rev-vdW-DF2, but r²SCAN+rVV10 has a magnetic state that is 5 meV an atom lower, which isn't used.", "method": "Plane-wave PAW DFT. rev-vdW-DF2 made the structures and vibrations, from starts that learned potentials proposed, and r²SCAN+rVV10, optB88-vdW and RPBE are single points on those structures. optB88-vdW is close kin to rev-vdW-DF2, so their agreement shows little, and RPBE has no dispersion, so it binds large fragments too weakly. A star marks what is adsorbed. Each fragment is alone in its cell on a clean face, where a film that grows is crowded and rough. Energies are electronic, with no zero-point energy unless they say so. The slab is Al48Ti36, with its lowest 48 atoms held, in a cell of 1.37 nm² by 25 Å, with a dipole correction. Its k-mesh is 2×2 shifted for structures and 3×3 for energies, which are extrapolated from a Gaussian smearing of 0.2 eV. Each energy had a search for lower electronic states. rev-vdW-DF2's also tested for a magnet, and the other methods have spin only where it found one. Free molecules and solids were relaxed in rev-vdW-DF2 too, in cells and meshes of their own, and each method has one cutoff for them and the slab. Atoms count as bonded within 1.22 times the sum of their covalent radii plus 0.1 Å, and hollows of different stacking aren't told apart. Wavenumbers are with the slab held still, so by the reduced mass the stretch of a bond to one of its atoms is too low, by up to about half where that atom is much the lighter.", "search": "The learned potential PET-MAD relaxed 112 starts, which were made by docking it at random sites. It then tried 96 changes to the lowest. Another learned potential relaxed 144 more starts. DFT relaxed 5 of the proposed structures.", "known_errors": ["Against 9 binding energies of H, O and small molecules on Ru, Rh and Ir, derived from measurements, the mean absolute error was 0.33 eV (29% of the mean size) in rev-vdW-DF2, 0.49 (43%) in r²SCAN+rVV10, 0.33 (29%) in optB88-vdW and 0.29 (25%) in RPBE. In rev-vdW-DF2, all of them were too strong. RPBE's error is mostly that of NH₃ and two alkanes, which it binds too weakly or not at all. In rev-vdW-DF2, 7 differences between them of over 0.2 eV (0.61 on average) were 25% off, and 100% had the right sign. So rev-vdW-DF2 missed our pass mark (0.2 eV and 25%, with differences under 50% off and 85% right in sign). Trends between faces are barely tested. No measured case had a halogen, a precursor or a large ligand, or was on Mo or a compound.", "A random 75 early fragments were searched again, about three times as hard and from another seed. In rev-vdW-DF2 that found a state over 0.1 eV lower (3% of a mean formation energy) in 6 of them, by at most 0.8 eV. The larger ones among them had had about 50 to 65 starts on PET-MAD, where later ones have 112."], "first_starts_that_became_something_else_on_PET-MAD": {"[CH]1[CH]2[CH2][CH2][CH]12*": 3}, "formation_energy_eV": {"reaction": "5 CH4(g) → cyclo[CH2CH2CHCHCH]* + 6.5 H2(g)", "rev-vdW-DF2": 4.77, "r²SCAN+rVV10": 5.45, "optB88-vdW": 4.71, "RPBE": 6.09, "range": "1.38 eV, 26% of their mean size (0.74 eV without RPBE)", "signs": "agree"}, "in_rev-vdW-DF2": {"bonded": "C to 1 Al (×2)", "bonds_to_the_slab_Å": {"C3–Al(s)": [2.23], "C11–Al(s)": [2.19]}, "own_bonds_Å": {"C1–C3": 1.41, "C3–C5": 1.53, "C5–C8": 1.56, "C1–C11": 1.42, "C8–C11": 1.54}, "bader_charge_e": -0.82, "bader_charges_e": {"C1": -0.07, "C3": -0.42, "C5": 0.04, "C8": 0.04, "C11": -0.44}, "work_function_eV": {"clean": 4.29, "with_it": 4.04}, "largest_move_of_a_slab_atom_Å": 0.21, "wavenumbers_cm-1": "63 72 83 156 176 214 238 482 646 726 742 787 828 875 879 935 988 991 1047 1051 1136 1204 1217 1250 1258 1355 1408 1436 1440 2908 2914 2938 2958 3033 3047 3081", "poses_and_their_eV_above_it_on_the_structures_mesh": [["C to 1 Al (×2)", 0.0], ["C to 1 Al (×2)", 0.18]], "structure_Å": "C1 0.00 0.00 2.38; H2 1.08 0.02 2.25; C3 -0.80 1.16 2.41; H4 -0.37 2.12 2.70; C5 -2.19 0.74 2.90; H6 -2.37 1.14 3.91; H7 -3.00 1.12 2.26; C8 -2.16 -0.82 2.92; H9 -2.28 -1.22 3.94; H10 -2.97 -1.25 2.31; C11 -0.76 -1.19 2.38; H12 -0.29 -2.13 2.70; Al(s) -0.79 1.42 0.19; Al(s) -0.79 -1.48 0.21"}, "run_times": ["a search for a fragment's poses with the learned potential PET-MAD (96 atoms): 673 s on 16 vCPUs (AMD EPYC).", "relaxations with a learned potential, and not DFT (96 atoms): 19 s on one shared H100.", "rev-vdW-DF2 relaxation of a slab, 6 runs (84 to 96 atoms): 24 to 806 s each on 16 vCPUs (AMD EPYC, Intel Xeon).", "rev-vdW-DF2 single point on a slab, with a search for lower electronic states, 3 runs (84 to 96 atoms): 22 to 2,194 s each on 16 vCPUs (AMD EPYC, Intel Xeon).", "r²SCAN+rVV10 single point on a slab, with a search for lower electronic states, 2 runs (84 to 96 atoms): 85 to 132 s each on 16 vCPUs (AMD EPYC).", "optB88-vdW single point on a slab, with a search for lower electronic states, 2 runs (84 to 96 atoms): 35 to 56 s each on 16 vCPUs (AMD EPYC).", "RPBE single point on a slab, with a search for lower electronic states, 2 runs (84 to 96 atoms): 26 to 38 s each on 16 vCPUs (AMD EPYC).", "rev-vdW-DF2 force constants of an adsorbate by finite differences in the DFT code, 2 runs (96 atoms): 569 to 728 s each on 16 vCPUs (AMD EPYC, Intel Xeon)."]}